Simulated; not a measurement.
{"formula": "LaPdSn3", "space_group": "Pmn2_1", "property": "plasma frequency and Fermi velocity", "method": {"name": "r²SCAN", "program": "The DFT code and BoltzTraP2 26.3.1", "known_error": "In our tests on 28 metals, its plasma frequencies missed the measured ones by 13% in the median and were mostly too high, most of all in the magnets Fe and FeSn, at 1.7 and 2.6 times the measured."}, "notes": ["BoltzTraP2 interpolated the bands from 952 irreducible k-points. The sums over the Fermi surface are at 300 K, without spin–orbit coupling. The plasma frequency is Drude's, unscreened. All electrons are taken to have one mean free path λ, which isn't calculated. Correlations that make electrons heavier are left out."], "structure": {"cell": {"a": 6.728, "b": 6.128, "c": 6.294}, "sites": [["La", "2a", 0, 0.14, 0], ["Pd", "2a", 0, 0.6066, 0.2437], ["Sn", "2a", 0, 0.905, 0.5422], ["Sn", "4b", 0.2402, 0.3235, 0.4402]], "relaxed_in": "r²SCAN", "starting_structure": "a calculated one from the Alexandria database"}, "values": {"plasma_frequency_eV": 3.02, "rms_fermi_velocity_1e5_m_per_s": 6.02, "resistivity_times_mean_free_path_1e-16_ohm_m2": 34.9, "lowest_plasma_frequency_eV": 2.05, "highest_plasma_frequency_eV": 3.75, "resistivity_times_mean_free_path_along_best_axis_1e-16_ohm_m2": 25.8, "resistivity_times_mean_free_path_along_worst_axis_1e-16_ohm_m2": 65.3}, "ground_state": {"method": "r²SCAN", "program": "dft", "energy_above_hull_meV_per_atom": 40, "magnetic_order": "none"}, "notes_on_the_results": {"notes": ["The plasma frequency is 3.75 eV along a, 3.03 along c and 2.05 along b, with a root mean square of 3.02. On their own k-mesh, these sums have 0.25 states per eV and atom at the Fermi level.", "The resistivity times λ is 25.8 × 10⁻¹⁶ Ω m² along a, 31.2 along c and 65.3 along b, with a harmonic mean of 34.9.", "The remaining notes are on the crystal's structure and ground state.", "Another structure of this formula, one from OQMD in space group Cmmm, lies 40 meV per atom below the crystal."]}, "run_times": {"this_property": ["r²SCAN single point with band energies, 7 runs (10 atoms, 200 k-points): from 8 s (bands at 63 k-points) to 87 s (bands at 952 k-points) on 16 vCPUs, summing to 4.2 min.", "BoltzTraP2, band interpolation and Boltzmann transport, 4 runs (10 atoms): from 3 s (3 bands, 63 irreducible k-points) to 6 s (5 bands, 952 irreducible k-points) on 4 vCPUs (AMD EPYC), summing to 18 s.", "Together these used 69 vCPU-minutes."]}}